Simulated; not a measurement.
{"what": "The passage of one He atom from the gas through monolayer 1H-MoSe₂ with one Se vacancy in the upper face.", "series": ["Gases through monolayer 1H-MoSe₂ with one Se vacancy in the upper face (the gas changes)", "He through openings in monolayer 1H-MoSe₂ (the opening changes)", "He through sheets with one chalcogen vacancy in the upper face (the sheet changes)"], "method": "Plane-wave PAW DFT in VASP 6.6.1, with Gaussian smearing of 0.01 eV, and a correction of the energy for the cell's dipole. Structures, and every value that names no other method, are from r²SCAN+rVV10 on Γ alone, at its own lattice constant. Structures, paths and vibrations are on quicker settings (450 eV, coarser grids and softer datasets), and the values under energies are single points at 500 eV. At each minimum and top the next lower total moment was tried too. So was the next higher, if the free guest and the empty sheet have that much, if moments were opposed, or if the gap for turning a spin was under 1.2 eV. Where a low-lying state had two or more unpaired electrons on separate atoms, one start with those opposed was tried as well. The values of HSE06+D3(BJ), rev-vdW-DF2, RPBE+D3(0) are single points at those structures, from r²SCAN+rVV10's lowest spin state and any of another total within 0.4 eV, and not their own minima or saddles. HSE06's coarse exchange grid moves a helium atom's energy with its place, so each of its values counts from the lone atom at that same place. D3 is added by the library dftd3, with no three-body term. Each value under energies includes the change that r²SCAN+rVV10 gave on a shifted 2×2 k-mesh. The periodic cell is neutral, with one guest, and the sheet free-standing, with no substrate or field. Spin is collinear, with no spin–orbit coupling. Energies are static, with no zero-point or thermal terms, except where they say so.", "search": "The learned potential PET-MAD-S 1.6 proposed the structures. It relaxed the gas from 36 random places and turns within the sheet, each at a fixed height and within 2.1 Å of the defect's middle, and from ten above it. From 6 of the lowest of those in which the gas and the sheet stayed whole, it pulled the gas out to both sides, which gave 6 whole ways through. r²SCAN+rVV10 followed the lowest 2 unlike ones from end to end, by our own optimiser: each image was relaxed across the path, with a spring to its proposed place, and the saddles of any highest humps were then converged with no spring. A saddle's order was tested only in the gas's own vibrations. Minima were relaxed in r²SCAN+rVV10 with every atom free and the cell fixed. No way was tried on which the gas comes out in pieces or changes atoms with the sheet, and reactions weren't searched for, so a lower route or minimum may exist.", "lab_check": "This kind missed four of its five marks against measurements, in r²SCAN+rVV10, one of them only for want of two rates. The barriers out of bilayer silica's cage for Ar, Kr and Xe are 1% under, 11% over and 22% over those that we infer from release temperatures on Ru (Zhong et al., Adv. Funct. Mater. 29, 1806583), so their rise from Ar to Xe is 57% too steep. Ten wells on graphene are 19% deeper in all than values scaled from graphite's, and neon's twice as deep. Three wells' heights are within 4%. Of twelve measured limits on rates through perfect sheets, ten are met, and for two we have no rate. We found no measured barrier for a known vacancy, boundary or hole, so those are unchecked.", "known_errors": "The search can miss a lower path or minimum. Eight random cases were searched again, harder and from another seed: seven gave the same within 2 meV, and one a top 16% higher. In cells 1.8 times as large, three cases on graphene and h-BN had tops and wells within 7%. The other functionals are at the main one's lattice constant, so part of their spread is strain. In graphene and h-BN, RPBE gains about 0.8 eV for each Å by which the sheet's bonds lengthen in all, which can be most of a low barrier, and rev-vdW-DF2 a third of that. On the chalcogenides that turns the relaxations' noise into up to 0.01 eV, or all of helium's well. ", "definitions": "Energies count from the free, relaxed gas and the empty sheet, unless they say otherwise. The path runs from above the sheet to below it. A height is that of the gas's centre of mass over the sheet's middle plane, as that lies about the opening. A well is a minimum in which the gas is whole, and none of its atoms lies within 1.2 times their covalent radii's sum of one of the sheet's. A minimum that fails that test counts as bonded, but for a noble gas's. The energy that is simply called the well's is that of the lowest before the path's first hump, or where the faces are alike, of any deeper one after its last, whose mirror image would come first. One within the opening is any between the first and last humps, and can lie outside the sheet. The contacts are the shortest, and the tightest for the atoms' covalent radii, and needn't be whole shells. An element's widening is the mean move, away from the gas and within the sheet's plane, of its atom that is nearest to the gas and any up to 0.3 Å further.", "empty_sheet": {"cell": "Mo27Se53", "lattice_constant_A": 3.308, "faces_are_alike": false, "widest_straight_channel_radius_to_the_nuclei_A": 1.83, "cell_moment_muB": 0, "gap_between_the_cells_levels_at_Γ_eV": {"r²SCAN+rVV10": 1.18, "HSE06+D3(BJ)": 1.6}, "about": "It was relaxed from the lowest form that an earlier search, in our DFT code, had found from starts near the plain cut. One whose atoms have hopped to other sites could be lower.", "largest_move_as_the_opening_relaxed_A": 0.16}, "free_gas": {"moment_muB": 0}, "energies": {"top_over_the_free_gas_eV": {"r²SCAN+rVV10": 4.58, "HSE06+D3(BJ)": 4.52, "rev-vdW-DF2": 4.52, "RPBE+D3(0)": 4.71}, "well_over_the_free_gas_eV": {"r²SCAN+rVV10": -0.02, "HSE06+D3(BJ)": -0.036, "rev-vdW-DF2": -0.025, "RPBE+D3(0)": -0.031}, "top_over_the_well_eV": {"r²SCAN+rVV10": 4.6, "HSE06+D3(BJ)": 4.56, "rev-vdW-DF2": 4.55, "RPBE+D3(0)": 4.74}}, "agreement": {"top_over_the_free_gas": "The 4 functionals span 0.19 eV (4% of r²SCAN+rVV10's value), and agree on the sign.", "well_over_the_free_gas": "The 4 functionals span 0.016 eV (80% of r²SCAN+rVV10's value), and agree on the sign."}, "the_gas's_vibrations_per_cm": {"about": "Harmonic, with the sheet held still, and negative where imaginary. Those under about 100 are within the noise.", "at_the_top": [645, 846], "along_the_path": -332}, "what_zero_point_energy_would_add_to_the_top_eV": 0.092, "rates": {"about": "Passages a second through one opening, from the gas at 1 bar, by harmonic transition-state theory with no tunnelling: the prefactor times exp(−top/kT). The prefactor has the ideal gas's free energy, and its vibrations and zero-point energy, free and at the top, with the sheet held still and soft or imaginary modes taken as at least 50 cm⁻¹. It counts one saddle, however many alike there are, and assumes that the opening is empty, so it's rough, by a factor of ten or more. A method whose rate would exceed that at which the gas arrives at the channel is left out.", "at_25_C": {"the_gas's_entropy_J_per_mol_K": 126, "log10_of_arrivals_per_s": 8.9, "log10_of_the_prefactor_per_s": 5.8, "log10_of_the_rate_per_s": {"r²SCAN+rVV10": -71.7, "HSE06+D3(BJ)": -70.6, "rev-vdW-DF2": -70.6, "RPBE+D3(0)": -73.9}, "spread_in_decades": 3.2}, "at_400_C": {"the_gas's_entropy_J_per_mol_K": 143, "log10_of_arrivals_per_s": 8.7, "log10_of_the_prefactor_per_s": 6.3, "log10_of_the_rate_per_s": {"r²SCAN+rVV10": -28.0, "HSE06+D3(BJ)": -27.6, "rev-vdW-DF2": -27.6, "RPBE+D3(0)": -29.0}, "spread_in_decades": 1.4}}, "well_before_the_top": {"height_A": 4.05, "from_the_axis_A": 0.02, "closest_contacts_A": ["He to Se 3.93", "He to Se 3.93", "He to Se 3.94", "He to Se 3.94", "He to Se 3.95", "He to Se 3.95"], "bader_charge_e": -0.01, "largest_move_of_a_sheet_atom_A": 0.0, "cell_moment_muB": 0, "gap_between_the_cells_levels_at_Γ_eV": {"r²SCAN+rVV10": 1.18, "HSE06+D3(BJ)": 1.59}}, "top_of_the_path": {"height_A": -0.9, "from_the_axis_A": 1.78, "closest_contacts_A": ["He to Mo 1.85"], "bader_charge_e": -0.11, "widening_A": {"Mo": 0.1}, "largest_move_of_a_sheet_atom_A": 0.33, "cell_moment_muB": 0, "largest_opposed_moments_in_the_atoms'_spheres_muB": {"r²SCAN+rVV10": [0.66, -0.45], "HSE06+D3(BJ)": [0.85, -0.64]}, "gap_between_the_cells_levels_at_Γ_eV": {"r²SCAN+rVV10": 0.55, "HSE06+D3(BJ)": 1.05}, "energy_of_deforming_the_sheet_alone_eV": 1.03}, "path": {"about": "In r²SCAN+rVV10 on the quicker settings and the coarser mesh, with the smearing's entropy. Here energies count from the first image, in which the gas is already near the sheet, at about -0.01 eV from the free gas. The images include the saddles that were climbed. The others are only roughly relaxed, on springs, and can lie a few per cent over those. Of two humps that mirror each other only one was climbed. ", "images_height_A": [4.74, 4.2, 3.67, 3.14, 2.79, 2.24, 1.77, 1.22, 0.76, 0.35, -0.1, -0.55, -0.9, -1.54, -2.07, -2.6, -3.13, -3.64, -4.16, -4.69], "images_eV": [0.0, -0.01, 0.0, 0.05, 0.18, 0.59, 1.25, 1.92, 2.71, 3.52, 3.96, 4.42, 4.58, 3.52, 2.18, 1.14, 0.49, 0.16, 0.04, 0.01], "saddles": [{"height_A": -0.9, "eV": 4.58}], "other_paths_tops_eV": [4.58]}, "structures": {"about": "Cartesian positions in Å, from r²SCAN+rVV10, of the guest and then of 24 of the sheet's atoms about its way.", "cell": [[14.884, 8.593, 0.0], [-14.884, 8.593, 0.0], [0.0, 0.0, 17.0]], "empty": ["Mo 3.27 -1.89 -0.04", "Se 4.91 -2.84 1.65", "Se 4.96 -2.86 -1.65", "Mo 1.57 0.91 -0.10", "Se 3.19 0.00 1.62", "Se 3.30 0.02 -1.70", "Mo 4.93 0.96 0.00", "Mo -1.57 0.91 -0.10", "Se 0.00 0.00 -1.81", "Se -1.60 2.76 1.62", "Se -1.67 2.84 -1.70", "Mo 0.00 3.77 -0.04", "Se 1.60 2.76 1.62", "Se 1.67 2.84 -1.70", "Mo 3.29 3.80 0.00", "Mo -3.27 -1.89 -0.04", "Se -1.59 -2.76 1.62", "Se -1.63 -2.87 -1.70", "Mo 1.64 -4.75 0.00", "Mo 0.00 -1.81 -0.10", "Se 1.59 -2.76 1.62", "Se 1.63 -2.87 -1.70", "Se -3.19 0.00 1.62", "Se -3.30 0.02 -1.70"], "well_before_the_top": ["He 0.02 -0.01 3.93", "Mo 3.27 -1.89 -0.04", "Se 4.91 -2.84 1.65", "Se 4.96 -2.86 -1.65", "Mo 1.57 0.91 -0.10", "Se 3.19 0.00 1.62", "Se 3.30 0.02 -1.70", "Mo 4.93 0.96 0.00", "Mo -1.57 0.91 -0.10", "Se 0.00 0.00 -1.81", "Se -1.60 2.76 1.62", "Se -1.67 2.84 -1.70", "Mo 0.00 3.77 -0.04", "Se 1.60 2.76 1.62", "Se 1.67 2.84 -1.70", "Mo 3.29 3.80 0.00", "Mo -3.27 -1.89 -0.04", "Se -1.59 -2.76 1.62", "Se -1.63 -2.87 -1.70", "Mo 1.64 -4.75 0.00", "Mo 0.00 -1.81 -0.10", "Se 1.59 -2.76 1.62", "Se 1.63 -2.87 -1.70", "Se -3.19 0.00 1.62", "Se -3.30 0.02 -1.70"], "top_of_the_path": ["He 1.66 -0.63 -1.11", "Mo 3.42 -1.96 -0.12", "Se 4.95 -2.85 1.66", "Se 5.07 -2.92 -1.71", "Mo 1.58 1.01 -0.26", "Se 3.20 0.01 1.44", "Se 3.60 0.08 -1.82", "Mo 5.05 1.00 -0.02", "Mo -1.67 0.93 -0.10", "Se -0.27 0.05 -1.91", "Se -1.59 2.77 1.61", "Se -1.73 2.87 -1.71", "Mo 0.00 3.76 -0.09", "Se 1.59 2.72 1.54", "Se 1.67 2.92 -1.82", "Mo 3.29 3.79 -0.04", "Mo -3.31 -1.90 -0.02", "Se -1.63 -2.77 1.63", "Se -1.74 -2.92 -1.75", "Mo 1.64 -4.77 -0.02", "Mo -0.17 -1.87 -0.18", "Se 1.59 -2.72 1.49", "Se 1.64 -2.92 -1.75", "Se -3.22 -0.01 1.65", "Se -3.40 0.02 -1.68"]}, "run_times": ["r²SCAN+rVV10 relaxations of the perfect sheet's unit in VASP, at eight lattice constants (3 atoms): 997 s on 32 vCPUs (AMD EPYC).", "r²SCAN+rVV10 relaxation in VASP, with any trials of other spin states, 5 runs (80 to 81 atoms): 1,278 to 2,915 s each on 32 vCPUs (AMD EPYC).", "a search for resting places and paths, by the learned potential PET-MAD-S 1.6 (81 atoms): 470 s on 8 vCPUs (Intel Xeon).", "r²SCAN+rVV10 relaxation of one image across its path, in VASP, 41 runs (81 atoms): 572 to 4,073 s each on 16 vCPUs (AMD EPYC, Intel Xeon).", "r²SCAN+rVV10 search for a saddle in VASP, with the guest's vibrations and any trials of other spin states there, 2 runs (81 atoms): 8,130 to 8,150 s each on 32 vCPUs (AMD EPYC).", "single points in VASP, with any trials of other spin states, by r²SCAN+rVV10, rev-vdW-DF2, RPBE+D3(0), 3 runs (80 to 81 atoms): 8,078 to 32,387 s each on 16 vCPUs (AMD EPYC, Intel Xeon).", "single points in VASP, with any trials of other spin states, by r²SCAN+rVV10, HSE06+D3(BJ), 3 runs (80 to 81 atoms): 4,001 to 16,763 s each on 32 vCPUs (AMD EPYC, Intel Xeon).", "single points in VASP, with any trials of other spin states, by r²SCAN+rVV10, HSE06+D3(BJ), 3 runs (1 atoms): 132 to 228 s each on 8 vCPUs (AMD EPYC).", "single points in VASP, with any trials of other spin states, by r²SCAN+rVV10 (80 atoms): 5,524 s on 16 vCPUs (AMD EPYC).", "single points in VASP, with any trials of other spin states, by r²SCAN+rVV10, rev-vdW-DF2, RPBE+D3(0) (1 atoms): 291 s on 8 vCPUs (AMD EPYC).", "single points in VASP, with any trials of other spin states, by r²SCAN+rVV10 (1 atoms): 49 s on 8 vCPUs (AMD EPYC)."]}